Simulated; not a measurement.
{"formula": "Cs2ZrI4Cl2", "space_group": "C2/m", "property": "Bader charges", "method": {"name": "r²SCAN+rVV10, with Bader's analysis of the density", "program": "our DFT code", "known_error": "In our tests on over 100 crystals, our DFT code's and VASP's mean charges of an element differed by 0.01 e in the median, and by about 0.3 e at most, in perchlorates, where our DFT code's match a calculation with all the electrons."}, "notes": ["A Bader charge is not an oxidation state: in a salt it's usually smaller, and in an alloy it also counts how the atoms share the space.", "Our own script averages the atoms' charges, and gives any maximum of the density on a bond between two like atoms of a non-metal or metalloid to those atoms.", "The values leave out spin–orbit coupling.", "The remaining notes are on the crystal's structure and ground state.", "The gap of a halide in r²SCAN+rVV10 is typically 25 to 35% too narrow, by our tests.", "With spin–orbit coupling a gap in r²SCAN+rVV10 is usually too narrow, so it needn't be nearer the real one than the gap without."], "structure": {"cell": {"a": 13.21, "b": 8.15, "c": 6.601, "beta": 97.91}, "sites": [["Cs", "4i", 0.3409, 0, 0.7011], ["Zr", "2a", 0, 0, 0], ["I", "8j", 0.1003, 0.25, 0.791], ["Cl", "4i", 0.1442, 0, 0.2749]], "relaxed_in": "r²SCAN+rVV10", "starting_structure": "a calculated one from the Alexandria database"}, "values": {"mean_charges_e": {"Cs": 0.84, "Zr": 2.2, "I": -0.62, "Cl": -0.7}, "mean_basin_volumes_Å3": {"Cs": 38.8, "Zr": 13.3, "I": 48.5, "Cl": 33.5}}, "ground_state": {"method": "r²SCAN+rVV10", "program": "our DFT code", "energy_above_hull_meV_per_atom": 27, "magnetic_order": "none"}, "run_times": {"this_property": ["Our DFT code, r²SCAN+rVV10 single point with Bader charges (9 atoms, 135 k-points): 17 s on 16 vCPUs (Intel Xeon)."]}}